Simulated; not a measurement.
{"formula": "Ti3C2Bi", "space_group": "P6_3/mmc", "property": "relaxed structure and formation energy", "method": {"name": "r²SCAN", "program": "our DFT code", "known_error": "On alloys and other crystals with few anions or none in our tests, it missed measured formation enthalpies by 0.05 eV per atom and volumes by 1.5% on average. Its competing phases and elements may have used any of our builds. Put on one zero, their energies agreed within 0.13 meV per atom in nine of ten, but about one magnetic run in fifty ended in another state."}, "notes": ["A learned potential took the relaxation's first steps, and DFT finished it. No distortion of lower symmetry was looked for, except any that an order of spins or orbitals brings, so the crystal may be unstable against one.", "The values with spin–orbit coupling rest on a further run, with no atom moved. All the others leave it out. In our tests on six compounds, our DFT code and VASP differed by 0.01 eV per atom on average in the coupling's effect on the formation energy.", "The hull is built from a list of measured and predicted phases of these elements, in the same method. Most of those were relaxed by a learned potential and then loosely by DFT, which in a few left the potential's cell as it was.", "In our tests the cohesive energies of 22 transition metals missed by 0.4 eV per atom on average, and a compound carries its elements' errors in proportion.", "Without spin–orbit coupling, which lowers free atoms of Tl, Pb, Bi and Po, the cohesive energy is too high.", "The states at the Fermi level are averaged over about 0.1 eV.", "A label such as Ti1 counts that element's sites, in the structure's order.", "The formation energy is relative to ω-Ti (lower in r²SCAN than its usual form), graphite and rhombohedral Bi.", "Our list of phases has no other structure of this formula, so none was compared."], "structure": {"cell": {"a": 3.213, "c": 18.698}, "sites": [["Ti", "2a", 0, 0, 0], ["Ti", "4f", "1/3", "2/3", 0.1207], ["C", "4f", "1/3", "2/3", 0.5683], ["Bi", "2b", 0, 0, 0.25]], "relaxed_in": "r²SCAN", "before_relaxation": {"source": "a calculated one from the Open Quantum Materials Database", "space_group": "P6_3/mmc", "cell": {"a": 3.22, "c": 18.697}, "sites": [["Ti", "2a", 0, 0, 0], ["Ti", "4f", "1/3", "2/3", 0.1209], ["C", "4f", "1/3", "2/3", 0.5677], ["Bi", "2b", 0, 0, 0.25]]}}, "values": {"formation_energy_eV_per_atom": -0.735, "energy_above_hull_meV_per_atom": 53, "cohesive_energy_eV_per_atom": 6.0, "band_gap_eV": 0.0, "states_at_fermi_level_per_eV_per_atom": 0.49, "unenhanced_sommerfeld_coefficient_mJ_per_K2_per_mol_of_atoms": 1.16, "density_g_per_cm3": 7.48, "volume_Å3_per_atom": 13.93, "magnetic_order": "none", "formation_energy_with_spin_orbit_eV_per_atom": -0.722, "band_gap_with_spin_orbit_eV": 0.0, "states_at_fermi_level_with_spin_orbit_per_eV_per_atom": 0.49, "dimensions_of_bonding": 3, "is_polar": false, "nearest_neighbours_Å": {"Ti–C": 2.1, "Ti–Bi": 3.05}, "neighbours": {"Ti1": "6 C at 2.25 Å and 12 Ti (6 at 2.92 and 6 at 3.21 Å) [TiC₆ octahedron]", "Ti2": "3 C at 2.10 Å, 9 Ti (3 at 2.92 and 6 at 3.21 Å) and 3 Bi at 3.05 Å", "C": "6 Ti (3 at 2.10 and 3 at 2.25 Å) [CTi₆ octahedron, angles 84 to 100°]", "Bi": "6 Ti at 3.05 Å and 6 Bi at 3.21 Å [anticuboctahedron]"}, "lowest_mixture_of_other_formulas": [{"formula": "Ti2CBi", "space_group": "P2_1/m", "share_of_atoms": 0.5, "formation_energy_eV_per_atom": -0.673, "structure_is_by_analogy": true}, {"formula": "Ti6C5", "space_group": "C2/m", "share_of_atoms": 0.458, "formation_energy_eV_per_atom": -0.984, "structure_is_from": "Alexandria"}, {"formula": "Bi", "share_of_atoms": 0.042}], "energy_above_that_mixture_meV_per_atom": 53}, "notes_on_the_results": {"notes": ["Through its 6 C, Ti1 shares edges with 12 Ti, and corners with 6 Ti (Ti–C–Ti 173°). Through its 3 C, Ti2 shares edges with 3 Ti, and corners with 9 Ti (Ti–C–Ti 100 to 173°). That count leaves out Bi.", "No lower state came from starting with parallel or opposed spins."]}, "run_times": {"relaxation_and_ground_state": ["The learned potential PET-MAD, first guess at the structure, which DFT may not use (12 atoms): 13 s on 4 vCPUs (AMD EPYC).", "Our DFT code, r²SCAN single point, 10 runs (12 atoms): from 5 s (242 k-points, light settings) to 18 s (242 k-points, spin-polarised, light settings) on 4 vCPUs, summing to 2.1 min.", "Our DFT code, r²SCAN single point, 2 runs (24 atoms, 144 k-points, spin-polarised, light settings): 17 to 20 s each on 16 vCPUs (AMD EPYC).", "Our DFT code, r²SCAN relaxation (12 atoms, 288 k-points, 5 steps): 8 s on 16 vCPUs (AMD EPYC).", "Our DFT code, r²SCAN single point with band energies (12 atoms, 432 k-points, bands at 138 k-points): 9 s on 16 vCPUs (AMD EPYC).", "Our DFT code, r²SCAN single point with density of states (12 atoms, 162 k-points, 1,296-point k-mesh for the density of states): 22 s on 4 vCPUs (Intel Xeon).", "Our DFT code, r²SCAN+SOC single point with density of states (12 atoms, 162 k-points, 1,296-point k-mesh for the density of states): 20 s on 16 vCPUs (AMD EPYC).", "Together these used 31 vCPU-minutes."]}}